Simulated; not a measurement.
{"formula": "C15H8BrNS2", "space_group": "P-1", "property": "electric field gradients and quadrupole couplings", "method": {"name": "r²SCAN+rVV10", "program": "dft", "known_error": "In our tests on 74 crystals, 83 quadrupole couplings of various elements lay typically 10% from the measured ones, and within 25% four times in five, though small ones can be far off."}, "notes": ["The gradients are for atoms at rest. Vzz is the tensor's principal value of largest size. A coupling is the size of eQVzz/h, for the isotope's tabulated quadrupole moment Q (Stone, IAEA, INDC(NDS)-0833, 2021). A site's number counts its element's sites in the structure's order.", "Our tests had no ²H, and no ¹⁴N in a molecule. Where water or a CH₃, NH₃ or NH₄ group turns, a measured coupling is an average, and can be far smaller.", "The remaining notes are on the crystal's structure and ground state.", "In a crystal of molecules, the gap in r²SCAN+rVV10 was typically 35 to 45% narrower than by G₀W₀ in our tests."], "caution": "Some of these results are doubtful; see the notes after them.", "values": {"sites": {"C1": {"Vzz_1e21_V_per_m2": 2.6, "asymmetry": 0.12}, "C2": {"Vzz_1e21_V_per_m2": 2.87, "asymmetry": 0.09}, "C3": {"Vzz_1e21_V_per_m2": -2.34, "asymmetry": 0.34}, "C4": {"Vzz_1e21_V_per_m2": 2.67, "asymmetry": 0.22}, "C5": {"Vzz_1e21_V_per_m2": 2.17, "asymmetry": 0.68}, "C6": {"Vzz_1e21_V_per_m2": 2.01, "asymmetry": 0.4}, "C7": {"Vzz_1e21_V_per_m2": -1.42, "asymmetry": 0.23}, "C8": {"Vzz_1e21_V_per_m2": 2.51, "asymmetry": 0.21}, "C9": {"Vzz_1e21_V_per_m2": 2.57, "asymmetry": 0.13}, "C10": {"Vzz_1e21_V_per_m2": 2.79, "asymmetry": 0.09}, "C11": {"Vzz_1e21_V_per_m2": 1.67, "asymmetry": 0.57}, "C12": {"Vzz_1e21_V_per_m2": -2.58, "asymmetry": 0.28}, "C13": {"Vzz_1e21_V_per_m2": -3.47, "asymmetry": 0.67}, "C14": {"Vzz_1e21_V_per_m2": 2.45, "asymmetry": 0.23}, "C15": {"Vzz_1e21_V_per_m2": 2.58, "asymmetry": 0.23}, "H1": {"Vzz_1e21_V_per_m2": 2.92, "asymmetry": 0.08, "isotope": "2H", "quadrupole_coupling_size_MHz": 0.202, "highest_NQR_line_MHz": 0.155}, "H2": {"Vzz_1e21_V_per_m2": 2.86, "asymmetry": 0.07, "isotope": "2H", "quadrupole_coupling_size_MHz": 0.197, "highest_NQR_line_MHz": 0.152}, "H3": {"Vzz_1e21_V_per_m2": 2.84, "asymmetry": 0.09, "isotope": "2H", "quadrupole_coupling_size_MHz": 0.196, "highest_NQR_line_MHz": 0.151}, "H4": {"Vzz_1e21_V_per_m2": 2.88, "asymmetry": 0.06, "isotope": "2H", "quadrupole_coupling_size_MHz": 0.199, "highest_NQR_line_MHz": 0.152}, "H5": {"Vzz_1e21_V_per_m2": 2.9, "asymmetry": 0.08, "isotope": "2H", "quadrupole_coupling_size_MHz": 0.2, "highest_NQR_line_MHz": 0.154}, "H6": {"Vzz_1e21_V_per_m2": 2.88, "asymmetry": 0.05, "isotope": "2H", "quadrupole_coupling_size_MHz": 0.199, "highest_NQR_line_MHz": 0.152}, "H7": {"Vzz_1e21_V_per_m2": 2.83, "asymmetry": 0.07, "isotope": "2H", "quadrupole_coupling_size_MHz": 0.196, "highest_NQR_line_MHz": 0.15}, "H8": {"Vzz_1e21_V_per_m2": 2.87, "asymmetry": 0.07, "isotope": "2H", "quadrupole_coupling_size_MHz": 0.199, "highest_NQR_line_MHz": 0.152}, "N": {"Vzz_1e21_V_per_m2": -7.77, "asymmetry": 0.01, "isotope": "14N", "quadrupole_coupling_size_MHz": 3.84, "highest_NQR_line_MHz": 2.89}, "S1": {"Vzz_1e21_V_per_m2": 17.0, "asymmetry": 0.67, "isotope": "33S", "quadrupole_coupling_size_MHz": 28.5, "highest_NQR_line_MHz": 15.3}, "S2": {"Vzz_1e21_V_per_m2": 19.5, "asymmetry": 0.96, "isotope": "33S", "quadrupole_coupling_size_MHz": 32.7, "highest_NQR_line_MHz": 18.7}, "Br": {"Vzz_1e21_V_per_m2": 73.1, "asymmetry": 0.08, "Vzz_axis": "towards a neighbouring C", "isotope": "79Br", "quadrupole_coupling_size_MHz": 546, "highest_NQR_line_MHz": 273}}}, "structure": {"cell": {"a": 6.865, "b": 6.936, "c": 13.515, "alpha": 88.35, "beta": 89.91, "gamma": 79.36}, "sites": [["C", "2i", 0.0044, 0.2562, 0.1798], ["C", "2i", 0.019, 0.2482, 0.5662], ["C", "2i", 0.0281, 0.7424, 0.004], ["C", "2i", 0.0551, 0.2366, 0.6671], ["C", "2i", 0.0893, 0.2217, 0.0862], ["C", "2i", 0.1041, 0.7196, 0.2677], ["C", "2i", 0.1056, 0.7196, 0.1619], ["C", "2i", 0.1205, 0.2253, 0.2646], ["C", "2i", 0.1746, 0.6971, 0.4707], ["C", "2i", 0.2936, 0.152, 0.0795], ["C", "2i", 0.2954, 0.6628, 0.1243], ["C", "2i", 0.2982, 0.6645, 0.306], ["C", "2i", 0.3227, 0.1573, 0.2555], ["C", "2i", 0.3349, 0.6539, 0.4073], ["C", "2i", 0.4109, 0.1187, 0.1638], ["H", "2i", 0.0549, 0.2553, 0.3366], ["H", "2i", 0.1419, 0.2142, 0.5152], ["H", "2i", 0.1534, 0.6891, 0.8128], ["H", "2i", 0.204, 0.1929, 0.6964], ["H", "2i", 0.2006, 0.6885, 0.5499], ["H", "2i", 0.3588, 0.1262, 0.007], ["H", "2i", 0.4311, 0.9357, 0.8417], ["H", "2i", 0.4849, 0.6144, 0.4359], ["N", "2i", 0.0423, 0.2365, 0.9063], ["S", "2i", 0.288, 0.6645, 0.9983], ["S", "2i", 0.478, 0.6139, 0.2132], ["Br", "2i", 0.4842, 0.1231, 0.3708]], "relaxed_in": "r²SCAN+rVV10", "starting_structure": "a measured one from the Crystallography Open Database"}, "ground_state": {"method": "r²SCAN+rVV10", "program": "dft", "energy_above_hull_meV_per_atom": 254, "magnetic_order": "none"}, "notes_on_the_results": {"notes": ["By Löwdin's projections, Br's p orbital along the axis of Vzz holds 1.21 electrons, and the two across it 1.94 each on average. These counts move charge from anions to cations, so they compare only between sites with like neighbours, and to about 0.03 electron. In our tests such counts followed large changes of a gradient, but not always those of about 10%.", "Where the asymmetry is near 1, Vzz's sign and axis say little."]}, "run_times": {"this_property": ["r²SCAN+rVV10 single point with electric field gradients (54 atoms, 72 k-points): 19 s on 16 vCPUs (AMD EPYC).", "r²SCAN+rVV10 single point (54 atoms, 72 k-points): 34 s on 16 vCPUs (AMD EPYC).", "Together these used 14 vCPU-minutes."]}}